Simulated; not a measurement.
{"formula": "CsWSbO6", "space_group": "Ima2", "property": "effective masses", "method": {"name": "r²SCAN without spin–orbit coupling or phonons, as the bare bands' conductivity masses, averaged over each edge's carriers at 300 K", "program": "The DFT code and BoltzTraP2 26.3.1", "known_error": "We have no test on bands as narrow as its holes', whose masses depend strongly on the functional, and whose real carriers often hop as small polarons, while in our tests the electrons' masses of 12 semiconductors were 8% off HSE06's."}, "notes": ["A carrier's mass is the harmonic mean over directions.", "The distance to the next band is the least at one k-point, among the states within 0.1 eV of the edge.", "A density-of-states mass gives the effective density of states at 300 K, and can lie under the conductivity mass where a band isn't parabolic.", "Spin–orbit coupling on its heavy atoms can change the masses markedly.", "Coordinates of k are in the reciprocal axes of the conventional cell.", "The remaining notes are on the crystal's structure and ground state.", "In a wide-gap oxide of Ti, V, Nb, Ta, Mo or W, the gap in r²SCAN is typically 0 to 15% below the measured edge of absorption, by our tests."], "values": {"electron_mass_mₑ": 2.1, "electron_masses_by_direction_mₑ": {"along b": 1.7, "along a": 2.2, "along c": 2.6}, "electron_density_of_states_mass_mₑ": 1.9, "effective_density_of_conduction_states_at_300_K_per_cm3": 6.5e+19, "conduction_bottom_at": "Γ", "distance_to_the_next_conduction_band_eV": 0.51, "hole_mass_mₑ": 3.7, "hole_masses_by_direction_mₑ": {"along b": 3.1, "along a": 3.1, "along c": 5.9}, "hole_density_of_states_mass_mₑ": 6.1, "effective_density_of_valence_states_at_300_K_per_cm3": 3.8e+20, "valence_top_at": "near k = (0.58, 0, 0)", "distance_to_the_next_valence_band_eV": 0.03}, "structure": {"cell": {"a": 7.213, "b": 10.262, "c": 7.44}, "sites": [["Cs", "4b", 0.25, 0.1276, 0], ["W", "4b", 0.25, 0.7418, 0.2639], ["Sb", "4a", 0, 0, 0.4866], ["O", "4b", 0.25, 0.0733, 0.4859], ["O", "4b", 0.25, 0.6862, 0.4914], ["O", "8c", 0.0644, 0.6272, 0.1773], ["O", "8c", 0.0642, 0.6293, 0.7988]], "relaxed_in": "r²SCAN", "starting_structure": "a calculated one from the Materials Project"}, "ground_state": {"method": "r²SCAN", "program": "dft", "energy_above_hull_meV_per_atom": 0, "magnetic_order": "none"}, "run_times": {"this_property": ["r²SCAN single point with band energies, 5 runs (18 atoms, 45 k-points): from 20 s (bands at 38 k-points) to 1.7 min (bands at 320 k-points) on 16 vCPUs (Intel Xeon), summing to 5.1 min.", "r²SCAN single point with band energies (18 atoms, 45 k-points, bands at 1 k-point): 12 s on 4 vCPUs (Intel Xeon).", "BoltzTraP2, band interpolation and Boltzmann transport (18 atoms, 8 bands, 503 irreducible k-points): 7 s on 4 vCPUs (Intel Xeon).", "Together these used 83 vCPU-minutes."]}}